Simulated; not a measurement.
{"formula": "Ho2Au2In", "space_group": "P4/mbm", "property": "Bader charges", "method": {"name": "r²SCAN, with Bader's analysis of the density", "program": "our DFT code", "known_error": "In our tests on ten compounds of lanthanides with 4f in the core, our DFT code's charge on the lanthanide was 0.03 to 0.08 e higher than VASP's, and no other element's differed by more."}, "notes": ["A Bader charge is not an oxidation state: in a salt it's usually smaller, and in an alloy it also counts how the atoms share the space.", "Our own script averages the atoms' charges, and gives any maximum of the density on a bond between two like atoms of a non-metal or metalloid to those atoms.", "Electrons between the atoms, as in an electride, count as an atom's unless the density has a maximum there.", "The values leave out spin–orbit coupling.", "The remaining notes are on the crystal's structure and ground state.", "Ho is calculated as trivalent, with its 4f electrons held in the core, so their moment and levels are left out. Its PAW file is pslibrary's, regenerated with an added f projector that was set by agreement with VASP.", "The ground state's values with spin–orbit coupling are our DFT code's without it, plus the changes that VASP finds in r²SCAN, since our DFT code can't add it with our PAW files that hold 4f electrons in the core."], "values": {"mean_charges_e": {"Ho": 1.66, "Au": -1.51, "In": -0.3}, "mean_basin_volumes_Å3": {"Ho": 16.3, "Au": 27.2, "In": 27.3}}, "structure": {"cell": {"a": 7.884, "c": 3.678}, "sites": [["Ho", "4g", 0.1688, 0.6688, 0], ["Au", "4h", 0.3711, 0.8711, 0.5], ["In", "2b", 0, 0, 0.5]], "relaxed_in": "r²SCAN", "starting_structure": "a calculated one from the Materials Project"}, "ground_state": {"method": "r²SCAN", "program": "our DFT code", "energy_above_hull_meV_per_atom": 0, "magnetic_order_without_4f_moments": "none"}, "run_times": {"this_property": ["Our DFT code, r²SCAN single point with Bader charges (10 atoms, 400 k-points): 33 s on 4 vCPUs (AMD EPYC)."]}}